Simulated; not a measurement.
{"formula": "Rb2HoYSe4", "space_group": "P2/m", "property": "refractive index and optical absorption", "method": {"name": "r²SCAN+rVV10 by independent particles, moved to HSE06's gap, without excitons, local fields, phonons or spin–orbit coupling", "program": "our DFT code", "known_error": "We have no test with 4f electrons held in the core, and in our tests on 54 other crystals with direct gaps over 1.2 eV, it missed the refractive index measured below the gap by 3% on average."}, "notes": ["The 4f electrons of Ho are held in the core, so every transition from or to them is missing, and the real crystal can absorb light below these onsets.", "The onsets share the error of HSE06's gap. In our tests on six semiconductors with 4f electrons in the core, HSE06's gap was narrower than the measured one, mostly an edge of absorption, by 0.35 eV on average and by up to 0.6.", "The remaining notes are on the crystal's structure and ground state.", "Ho is calculated as trivalent, with its 4f electrons held in the core, so their moment and levels are left out. Its PAW file is pslibrary's, regenerated with an added f projector that was set by agreement with VASP.", "The gap in r²SCAN+rVV10 is usually too narrow, but the 4f levels that are left out, above all Pr's and Tb's, can really lie inside a wide gap, and make the real one narrower still."], "structure": {"cell": {"a": 7.247, "b": 4.184, "c": 8.255, "beta": 107.01}, "sites": [["Rb", "1a", 0, 0, 0], ["Rb", "1e", 0.5, 0.5, 0], ["Ho", "1f", 0, 0.5, 0.5], ["Y", "1g", 0.5, 0, 0.5], ["Se", "2m", 0.2307, 0, 0.6967], ["Se", "2n", 0.2659, 0.5, 0.3026]], "relaxed_in": "r²SCAN+rVV10", "starting_structure": "a calculated one from the Alexandria database"}, "values": {"refractive_index_at_long_wavelengths": 2.26, "electronic_permittivity": 5.11, "refractive_index_at_589_nm": 2.4, "refractive_index_at_589_nm_by_polarisation": {"perpendicular to the ab plane": 2.31, "along b": 2.44, "along a": 2.44}, "birefringence_at_long_wavelengths": 0.099, "birefringence_at_589_nm": 0.137, "abbe_number": null, "onset_of_direct_absorption_at_1_per_μm_eV": 3.52, "onset_above_band_gap_eV": 0.79, "onset_of_direct_absorption_at_10_per_μm_eV": 3.59, "direct_absorption_at_589_nm_per_μm": 0, "efficiency_of_an_ideal_solar_cell_0.5_μm_thick_by_direct_absorption_percent": 0.9}, "ground_state": {"method": "r²SCAN+rVV10", "program": "our DFT code", "energy_above_hull_meV_per_atom": 0, "magnetic_order_without_4f_moments": "none"}, "notes_on_the_results": {"notes": ["Every transition is moved up by 0.48 eV, which makes the least direct gap 2.74 eV, as in HSE06. That is also its band gap.", "The transition across r²SCAN+rVV10's least direct gap, at Γ, is forbidden or nearly so: its Kane energy 2|p|²/m is under 0.01 eV. The first transition at that point whose mean Kane energy is 1 eV or more lies 0.82 eV higher.", "Direct absorption that is under 1 per μm, but can still matter in a thick piece, begins at the least direct gap of 2.74 eV.", "The polarisations' onsets lie close together: their spread, from where one reaches 1 per μm to where all do, is 0.01 eV.", "Up to 10 eV, the mean ε₂, smoothed by 0.1 eV, has peaks of 8.8 at 4.1 eV, 7.9 at 6.4 eV and 7.7 at 7.4 eV.", "The mean index rises by 0.1226 from 656 to 486 nm, for an Abbe number of 11.4, which doesn't count, since the crystal absorbs at or near those wavelengths.", "Sunlight (AM1.5G) offers 3.6 mA/cm² above the band gap of 2.74 eV, of which a film 500 nm thick on a mirror, with no reflection at its front, absorbs 0.4. With only the radiative loss of a perfect absorber with that gap, a film's efficiency would be 0.9%."]}, "run_times": {"this_property": ["Our DFT code, HSE06 single point with band energies (8 atoms, 48 k-points, bands at 5 k-points): 3.3 min on 16 vCPUs (Intel Xeon).", "Our DFT code, r²SCAN+rVV10 single point with independent-particle optics (8 atoms, 72 k-points, 36-point k-mesh for the optics, 105 bands, k·p interpolation between the k-points): 99 s on 4 vCPUs (Intel Xeon).", "Our DFT code, r²SCAN+rVV10 single point with independent-particle optics (8 atoms, 72 k-points, 1 k-point for the optics, 26 empty bands): 42 s on 4 vCPUs (Intel Xeon).", "Together these used 62 vCPU-minutes."]}}